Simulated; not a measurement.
{"formula": "ZrSnF6", "space_group": "P2/c", "property": "point defect", "of": {"defect": "interstitial H"}, "method": {"name": "r²SCAN+rVV10 supercell at one k-point, searched from several starting structures in PBEsol, relaxed in VASP, given its energies by single points in our DFT code, corrected for its size, and set against HSE06's band edges", "program": "VASP 6.6.1 for the supercells' structures, with our DFT code for their energies, our DFT code for the band edges and the permittivity, and pydefect 0.10.1 for the correction", "known_error": "Hydrogen's levels were 0.07 eV from measured ones on average in eight semiconductors, though in wide gaps it came out deep where a shallow state is also seen; formation energies were 0.5 eV off for Schottky and Frenkel pairs, nearly all in halides, and a like calculation of neutral oxygen vacancies was 0.8 eV off. All those tests but the oxygen vacancies' had VASP's energies for the supercells, and not our DFT code's. The cells weren't relaxed again in our DFT code, which would usually change the energies only slightly."}, "notes": ["Charges from +1 to −3 were calculated, in a supercell of 96 atoms whose images lie 10.3 Å apart. There, at one mean-value k-point, away from Γ, VASP relaxed 18 defect structures with PBEsol, and then, with r²SCAN+rVV10, the best at each charge that the defect held. A relaxation stops, often at its first step in the second functional, once it is predicted to gain under 4 meV more in the first or 8 meV in the second, and that gain is counted. One that runs out of steps may have up to 50 meV left. The size correction (after Kumagai and Oba) uses a static permittivity of 10 to 26 by axis.", "A charge more negative than −1 would be unusual for this defect, and isn't counted. Its last electrons may be trapped on the host's atoms beside it. Whether a charge more negative than −1 is stable isn't known, since that turns on an energy that this method can't give.", "Only its likeliest places were calculated, so a lower one may have been missed. Only the nearest neighbours are listed, so longer bonds may be left out. HSE06 often makes so wide a gap too narrow, by a few tenths of an eV or, in the widest, by over 2 eV, so levels may lie further from one edge or both than is given, and one just inside the true gap may be missed. The edges' error also passes into the formation energies of charged states, and of those with a shallow or localised carrier.", "The remaining notes are on the crystal's structure and ground state.", "The gap of a halide in r²SCAN+rVV10 is typically 25 to 35% too narrow, by our tests."], "caution": "Some of these results are doubtful; see the notes after them.", "structure": {"cell": {"a": 6.614, "b": 5.128, "c": 7.319, "beta": 120.01}, "sites": [["Zr", "2e", 0, 0.02, 0.25], ["Sn", "2f", 0.5, 0.5294, 0.25], ["F", "4g", 0.1074, 0.1955, 0.0262], ["F", "4g", 0.2351, 0.3075, 0.4157], ["F", "4g", 0.3083, 0.1689, 0.8099]], "relaxed_in": "r²SCAN+rVV10", "starting_structure": "a measured one from the Crystallography Open Database"}, "values": {"host_band_gap_eV": 5.03, "stable_charges": [1, -1], "further_charges_may_be_stable": true, "transition_levels": [{"charges": "+1/-1", "above_valence_band_eV": 3.22, "below_conduction_band_eV": 1.81}], "formation_energy_with_fermi_level_at_valence_band_top_eV": {"+1": -1.08, "-1": 5.36}, "formation_energy_with_fermi_level_in_mid_gap_eV": 1.44, "growth_for_these_energies": {"favours_the_defect": "most", "chemical_potentials_from_elements_at_0_K_eV": {"H": -0.71}, "in_equilibrium_with": ["H₂ gas at 1000 K and 1 bar"]}}, "ground_state": {"method": "r²SCAN+rVV10", "program": "our DFT code", "energy_above_hull_meV_per_atom": 0, "magnetic_order": "none"}, "notes_on_the_results": {"notes": ["Aligned by the mean electrostatic potential, HSE06's valence-band top lies 0.45 eV below r²SCAN+rVV10's, and its conduction-band bottom 0.35 eV above r²SCAN+rVV10's, whose gap is 4.23 eV with the supercell's settings. These values leave out spin–orbit coupling, which narrows the ground state's gap by 0.04 eV. Unless it is said below, a deep level stays put while those edges move, so its depth changes by that edge's shift.", "The formation energies and levels are from single points in our DFT code with r²SCAN+rVV10, at the same k-point, on the structures that VASP relaxed: the perfect cell's and the defect's at charges of +1, 0, −1, −2 and −3, and also as the trapped electron distorts it. The elements' energies are our DFT code's too, as the chemical potentials are. The structures, the spins, the orbitals that decide which states count and the relaxation that follows a capture are VASP's. So are r²SCAN's own gap and band edges above.", "The level (+1/−1) takes more than one electron at once (negative U), and there the charge 0 lies 0.48 eV higher with its electron self-trapped (and its self-interaction taken out).", "At a charge of +1, it has 2 F at 1.16 Å. At a charge of −1, it has 2 Sn at 1.91 to 2.05 Å, and 2 F atoms have moved 0.8 Å away from it. At a charge of −2, with one unpaired electron and 71% of the atoms' spin on three Sn, it has 2 Sn at 1.88 to 2.04 Å, and 2 F atoms have moved 1.0 Å away from it. At a charge of −3, it has 2 Sn at 1.91 to 1.94 Å and 2 F at 2.30 Å, and 3 Sn atoms have moved 0.9 Å towards it.", "The following capture's numbers are only for information, and aren't settled, since one of its two states is never stable. At a charge of 0 the defect can capture a hole from the valence-band top, which frees 3.70 eV. The atoms then move, by 2.4 amu^½ Å in mass-weighted distance, and give 1.36 eV to phonons, so the emission peaks at 2.34 eV. Of that relaxation, 0.46 eV is the correction for the cell's size, mostly for the ions' polarisation beyond it. The motion and its forces are only those within the cell. By the forces that set off that motion, the phonons' mean energy is 65 meV, and so the Huang–Rhys factor is 21. That makes the band 0.70 eV wide at half its height in the cold, and 0.76 eV at 300 K. The two states' parabolas cross 1.00 eV up, which is the classical barrier to capture without light. Any error in HSE06's gap passes into these energies. This capture is at the level (+1/0), 3.70 eV above the valence-band top and 1.33 eV below the conduction-band bottom. That isn't among the levels above, since the state at a charge of 0 misses being stable by 0.48 eV where it comes nearest. In that state the electron traps itself. 88% of its orbital is on one Zr. The Zr's 8 bonds to F, of 2.02 to 2.25 Å, lengthen by between 0.00 and 0.15 Å.", "At a charge of −3 at least one starting structure didn't settle, or rearranged the whole cell, and is left out.", "These numbers aren't settled, and are only for information. With the Fermi level at the valence-band top, the formation energy came out at 9.50 eV at a charge of −2 and 13.66 eV at −3. Counted from the valence-band top, the runs put the level (−1/−2) at 4.14 eV and the level (−2/−3) at 4.16 eV.", "With the Fermi level at the valence-band top, the formation energy is 2.62 eV at a charge of 0. By these runs that charge is never stable.", "H₂ is taken as no richer than at 1000 K and 1 bar, and all else is at 0 K. Steam and hydrogen's other gaseous compounds are counted only as solids at 0 K, so in a crystal that hydrogen reduces easily the true formation energy is higher. With the Fermi level less than 1.08 eV above the valence-band top its energy is below zero, so it would form until it had pushed the Fermi level back.", "The remaining notes are on the crystal's structure and ground state.", "Only estimates put some other structures of this formula higher, so one may still be lower. They rest partly on a stored DFT result in our DFT code's r²SCAN, shifted by a fit to the scale of our DFT code's r²SCAN+rVV10, and partly on a structure that a learned potential relaxed, and DFT didn't."]}, "run_times": {"this_property": ["Our DFT code, r²SCAN single point (16 atoms, 48 k-points): 8 s on 4 vCPUs (AMD EPYC).", "Our DFT code, r²SCAN single point (16 atoms, 180 k-points): 6 s on 16 vCPUs (AMD EPYC).", "Our DFT code, r²SCAN single point with band energies (16 atoms, 48 k-points, bands at 103 k-points): 12 s on 16 vCPUs (Intel Xeon).", "Our DFT code, r²SCAN single point with band energies, 2 runs (16 atoms, 48 k-points): 11 s (bands at 18 k-points) and 12 s (bands at 33 k-points) on 4 vCPUs (AMD EPYC).", "Our DFT code, HSE06 single point with band energies (16 atoms, 30 k-points, bands at 2 k-points): 53 s on 16 vCPUs (AMD EPYC).", "Our DFT code, r²SCAN single point with band energies (16 atoms, 96 k-points, bands at 4 k-points): 9 s on 4 vCPUs (AMD EPYC).", "Our DFT code, r²SCAN DFPT Γ-point phonons, permittivity and Born charges with their ground state (16 atoms, 48 k-points, further k-points of its own for the field's response): 30 s on 16 vCPUs (AMD EPYC).", "pydefect, finite-size charge corrections, 30 runs: 2 to 4 s each on 4 vCPUs, summing to 68 s.", "Our DFT code, r²SCAN+rVV10 single point, 7 runs (1 k-point): from 88 s (97 atoms, charged cell) to 3.1 min (97 atoms, spin-polarised, charged cell) on 4 vCPUs (Intel Xeon), summing to 14 min.", "Our DFT code, r²SCAN+rVV10 single point with band energies, 2 runs (16 atoms, 96 k-points): 13 s (bands at 16 k-points) and 24 s (bands at 4 k-points) on 4 vCPUs (Intel Xeon).", "Its runs, timed or not, include those on the perfect crystal, and any on an element, but not those behind its hull of competing phases."]}}